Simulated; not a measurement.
{"formula": "K2CuIn3Se6", "space_group": "C2/c", "property": "the band gap in LAK, TASK, mTASK or HLE17, semilocal stand-ins for a hybrid", "method": {"name": "a meta-GGA made for gaps, starting from the crystal as relaxed in r²SCAN+rVV10", "program": "VASP 6.6.1", "settings": {"functional": "TASK"}, "run_in": "TASK", "in_general": "Each meta-GGA is self-consistent on the ground state's structure and magnetic order, without spin–orbit coupling. Against measured gaps, our mean signed errors for s–p semiconductors and for insulators over 4.5 eV were: TASK +0.1 and −0.5 eV, mTASK +0.4 and +0.5, LAK −0.2 and −2.4, HLE17 −0.3 and −1.7, and r²SCAN −0.6 and −2.5. All were low for oxides with empty d shells, and TASK averaged −0.7 in oxides and fluorides. VASP gives the levels, and our own scripts find the band edges. Any check in GPAW calls Libxc through a wrapper of our own for LAK and HLE17, and makes some of its PAW files afresh."}, "structure": {"cell": {"a": 11.464, "b": 11.473, "c": 21.231, "beta": 97.87}, "sites": [["K", "8f", 0.0696, 0.1747, 0.0838], ["K", "8f", 0.1538, 0.451, 0.4162], ["Cu", "8f", 0.25, 0.1869, 0.75], ["In", "4e", 0, 0.0613, 0.25], ["In", "4e", 0, 0.5647, 0.25], ["In", "8f", 0.0346, 0.1869, 0.8859], ["In", "8f", 0.2154, 0.437, 0.6138], ["Se", "8f", 0.061, 0.3217, 0.5381], ["Se", "8f", 0.1037, 0.4218, 0.1794], ["Se", "8f", 0.1247, 0.0595, 0.68], ["Se", "8f", 0.1395, 0.2042, 0.3206], ["Se", "8f", 0.1602, 0.3145, 0.82], ["Se", "8f", 0.1686, 0.0521, 0.962]], "relaxed_in": "r²SCAN+rVV10", "starting_structure": "a measured one from the Crystallography Open Database"}, "values": {"band_gap_in_TASK_in_eV": 1.79, "excess_of_the_least_direct_gap_over_the_band_gap_in_TASK_in_eV": 0}, "notes_on_the_results": {"notes": ["Band gap in TASK, by VASP, on the structure that r²SCAN+rVV10 gave: 1.79 eV, direct, at Γ.", "Band gap in r²SCAN+rVV10 itself, by our DFT code in the ground state: 1.11 eV, direct, at Γ."]}, "run_times": {"this_calculation": ["VASP, TASK ground state and band-edge search (48 atoms, 9 k-points): 3.0 h on 16 vCPUs (Intel Xeon)."]}}